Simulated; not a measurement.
{"formula": "PtO2N2", "space_group": "R-3m", "property": "band gap under pressure", "method": {"name": "r²SCAN+rVV10, from cells of slightly less and more volume with the shape and atoms relaxed, at 0 K", "program": "dft", "known_error": "In our tests of r²SCAN on nine mostly stiff crystals without moments, the gap's dE/d ln V was on average 1.0 eV from the measured one and its dE/dP 7 meV per GPa, though a soft crystal's error per GPa can be many times that."}, "notes": ["Its molecules, chains or layers are only weakly bound to one another, so the modulus, and any slope per GPa, is rough.", "The slopes leave out spin–orbit coupling, which can change them.", "The remaining notes are on the crystal's structure and ground state.", "In our tests on compounds of Rh, Ir, Pd, Pt or Au with oxygen or a halogen, the gap in r²SCAN+rVV10 was typically 30 to 50% narrower than HSE06's, which may itself be too wide."], "caution": "Some of these results are doubtful; see the notes after them.", "structure": {"cell": {"a": 3.134, "c": 23.612}, "sites": [["Pt", "3a", 0, 0, 0], ["O", "6c", 0, 0, 0.2942], ["N", "6c", 0, 0, 0.4768]], "relaxed_in": "r²SCAN+rVV10", "starting_structure": "a calculated one from the Alexandria database"}, "values": {"gap_slope_with_pressure_meV_per_GPa": 17.4, "gap_slope_with_log_volume_eV": -0.43, "least_direct_gap_slope_with_log_volume_eV": -0.7, "hydrostatic_bulk_modulus_GPa": 24.4}, "ground_state": {"method": "r²SCAN+rVV10", "program": "dft", "energy_above_hull_meV_per_atom": 73, "band_gap_eV": 2.01, "band_gap_with_spin_orbit_eV": 2.03, "magnetic_order": "none"}, "notes_on_the_results": {"notes": ["With 2% less and more volume (steps of 0.02 in ln V), and the shape and atoms relaxed, the pressure changes by +0.54 and −0.43 GPa, which is a bulk modulus of 24.4 GPa. Each 1% of volume changes a by 0.04% and c by 0.91%.", "The r²SCAN+rVV10 gap changes by +9 meV when squeezed and by −8 meV when stretched, so dE/d ln V is −0.43 eV and dE/dP is 17.4 meV per GPa.", "The least direct gap changes by +15 meV when squeezed and by −13 meV when stretched, so its dE/d ln V is −0.70 eV and its dE/dP is 28.5 meV per GPa.", "A slope of under 1 eV in the volume is within the method's error, so even its sign is unsure."]}, "run_times": {"this_property": ["r²SCAN+rVV10 relaxation in a fixed cell, 5 runs (5 atoms, 722 k-points): from 7 s (1 step) to 12 s (5 steps) on 4 vCPUs (AMD EPYC), summing to 47 s.", "r²SCAN+rVV10 single point with band energies, 3 runs (5 atoms, 169 k-points, bands at 61 k-points): 5 to 6 s each on 4 vCPUs (AMD EPYC), summing to 17 s.", "Together these used 4.3 vCPU-minutes."]}}